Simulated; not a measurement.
{"step": "CH3* + O* → CH2* + OH*", "face": "W(110)", "about": "Part of a network of reactions for the thermal atomic layer deposition of W on itself. The slab was cut from the crystal at rev-vdW-DF2's lattice (a = 3.172 Å), and is 6.7 Å thick, with its lowest 50% of atoms held. In rev-vdW-DF2's tests of this slab with Cl, CO and an adatom, a finer k-mesh than the energies' moved an energy of adsorption by up to 0.04 eV (2.1%), a wider cell (where the site was the same) by 0.010 eV (0.5%), and more held layers by 0.02 eV (0.8%), where the percentages are of those energies' mean size.", "method": "Plane-wave PAW DFT in our DFT code. rev-vdW-DF2 made the structures and vibrations, from starts that learned potentials proposed, and r²SCAN+rVV10, optB88-vdW and RPBE are single points on those structures. optB88-vdW is close kin to rev-vdW-DF2, so their agreement shows little, and RPBE has no dispersion, so it binds large fragments too weakly. A star marks what is adsorbed. Each fragment is alone in its cell on a clean face, where a film that grows is crowded and rough. Energies are electronic, with no zero-point energy unless they say so. The slab is W64, with its lowest 32 atoms held, in a cell of 1.14 nm² by 22.5 Å, with a dipole correction. Its k-mesh is 3×3 for structures and 3×3 for energies, which are extrapolated from a Gaussian smearing of 0.2 eV. Each energy had a search for lower electronic states. rev-vdW-DF2's also tested for a magnet, and the other methods have spin only where it found one. Wavenumbers are with the slab held still, so by the reduced mass the stretch of a bond to one of its atoms is too low, by up to about half where that atom is much the lighter. Reactants and products are each at their lowest found, and apart, from runs that aren't among those timed here. Atoms count as bonded within 1.22 times the sum of their covalent radii plus 0.1 Å, and hollows of different stacking aren't told apart.", "search": "The learned potential PET-MAD began 18 scans and 40 guesses with the bonds half made, and refined the lowest, which it also tried at 24 other places. Another learned potential climbed from 32 copies of the lowest tops. DFT tried 2 of the lowest paths, and a lower one may exist. Moves between sites and conformers are taken to be faster than the step. One calculator jumped between all these structures, which is the likely cause of any warning on its trajectory's energy.", "known_errors": ["Against 15 barriers of small molecules on Ru, Rh, Ir and NiAl, derived from measurements (three are those of functionals that match molecular beams, one of them RPBE), the mean absolute error was 0.41 eV (46% of the mean size) in rev-vdW-DF2, 0.50 (55%) in r²SCAN+rVV10, 0.35 (39%) in optB88-vdW and 0.16 (18%) in RPBE. On average rev-vdW-DF2 put the 7 from the gas 0.56 eV (77%) too low, the 5 splittings on the surface 0.29 eV (31%) too low and the 3 recombinations 0.28 eV (22%) too high. In rev-vdW-DF2, 29 differences between them of over 0.2 eV (0.87 on average) were 58% off, and 86% had the right sign. So rev-vdW-DF2 missed our pass mark (0.2 eV and 25%, with differences under 50% off and 85% right in sign). RPBE met it. Trends between faces are barely tested. No measured case had a halogen, a precursor or a large ligand, or was on Mo or a silicide.", "A random 162 steps were searched again on PET-MAD alone, about three times as hard and from another seed. In rev-vdW-DF2 its top was over 0.1 eV lower (about 14% of a typical barrier) in 24, and that much higher in 11. Only 10 of the lower ones were converged saddles that lead to the products, and those were at most 0.5 eV lower.", "As a test of the program alone, VASP made r²SCAN+rVV10 single points on the same structures for 1099 steps of smaller fragments without spin. Its barriers differed from our DFT code's by a mean 0.004 eV (0.6% of their mean size), and by at most 0.03."], "outcome": "The top is a saddle that was converged on DFT's forces, with a negative curvature along its mode. DFT relaxations from its two sides gave the structures before and after it. Those could stop at 0.05 eV/Å, so either may be a shelf and no true minimum.", "top_above_the_reactants_eV": {"rev-vdW-DF2": 1.4, "r²SCAN+rVV10": 1.47, "optB88-vdW": 1.46, "RPBE": 1.45, "range": "0.07 eV, 5% of their mean size (0.07 eV without RPBE)"}, "reaction_energy_eV": {"rev-vdW-DF2": 0.86, "r²SCAN+rVV10": 0.89, "optB88-vdW": 0.88, "RPBE": 0.9, "range": "0.04 eV, 5% of their mean size (0.03 eV without RPBE)", "signs": "agree"}, "rates": {"about": "By transition-state theory, at kT/h over the highest in free energy of the top and the two sides, with no tunnelling, diffusion or count of equivalent paths. Where two fragments meet, a constant is per site, and is to be multiplied by both coverages. The adsorbate's atoms vibrate harmonically on a rigid slab, with imaginary modes and those under 50 cm⁻¹ raised to that, which understates the entropy of what is loosely bound.", "°C": [200, 300, 400], "forward": {"rev-vdW-DF2_zero_point_change_to_the_top_eV": -0.13, "rev-vdW-DF2_prefactor_over_the_top_at_300_°C_per_s": "7.0e+12", "log10_rate_constant_per_s": {"rev-vdW-DF2": [-0.7, 1.7, 3.4], "r²SCAN+rVV10": [-1.5, 1.0, 2.8], "optB88-vdW": [-1.4, 1.1, 2.9], "RPBE": [-1.3, 1.2, 3.0], "range": [0.8, 0.7, 0.6], "range_without_RPBE": [0.8, 0.7, 0.6]}}, "backward": {"rev-vdW-DF2_zero_point_change_to_the_top_eV": -0.11, "rev-vdW-DF2_prefactor_over_the_top_at_300_°C_per_s": "4.5e+12", "log10_rate_constant_per_s": {"rev-vdW-DF2": [8.1, 8.9, 9.4], "r²SCAN+rVV10": [7.6, 8.5, 9.1], "optB88-vdW": [7.6, 8.5, 9.1], "RPBE": [8.0, 8.8, 9.4], "range": [0.5, 0.4, 0.3], "range_without_RPBE": [0.5, 0.4, 0.3]}}}, "in_rev-vdW-DF2": {"apart": {"CH3*": "C to 3 W", "O*": "O to 3 W", "CH2*": "C to 3 W; H to 1 W", "OH*": "O to 3 W"}, "along_the_path": {"before": {"eV_against_the_top_on_the_structures_mesh": -1.35, "parting_C1–H2_Å": 1.11, "forming_H2–O5_Å": 2.48, "bonded": "C to 3 W; O to 3 W"}, "top": {"eV_against_the_top_on_the_structures_mesh": 0.0, "parting_C1–H2_Å": 1.59, "forming_H2–O5_Å": 1.21, "bonded": "C to 3 W; H to 1 W (×2); O to 3 W"}, "after": {"eV_against_the_top_on_the_structures_mesh": -0.36, "parting_C1–H2_Å": 2.92, "forming_H2–O5_Å": 0.98, "bonded": "C to 3 W; H to 1 W; O to 2 W"}}, "at_the_top": {"bonds_to_the_slab_Å": {"C1–W(s)": [2.17, 2.34, 2.38], "H2–W(s)": [2.02], "H4–W(s)": [2.06], "O5–W(s)": [2.11, 2.11, 2.3]}, "own_bonds_Å": {"C1–H3": 1.1, "C1–H4": 1.16, "H2–O5": 1.21}, "bader_charge_e": -1.52, "bader_charges_e": {"C1": -0.84, "H2": 0.41, "H3": 0.07, "H4": -0.03, "O5": -1.14}, "work_function_eV": {"clean": 5.02, "with_it": 4.77}, "d_band_centre_of_the_bonded_atoms_when_clean_eV": 0.0, "largest_move_of_a_slab_atom_Å": 0.12, "wavenumbers_cm-1": "1362i 242 293 325 396 439 477 541 595 758 1085 1374 1463 2374 2941", "structure_Å": "C1 0.00 0.00 1.59; H2 -0.62 1.44 1.81; H3 -0.26 -0.67 2.43; H4 0.99 0.47 1.97; O5 -0.82 2.56 1.39; W(s) -0.30 -1.79 0.05; W(s) -1.29 0.77 0.03; W(s) 1.60 0.69 0.02; W(s) -2.20 3.40 0.03; W(s) 0.61 3.34 0.06"}}, "run_times": ["a search for a fragment's poses with the learned potential PET-MAD (68 atoms): 71 s on 16 vCPUs (AMD EPYC).", "a search for a step's saddles with the learned potential PET-MAD (69 atoms): 378 s on 16 vCPUs (Intel Xeon).", "rev-vdW-DF2 search for a saddle and its ends in our DFT code, with the learned potential PET-MAD choosing the steps (69 atoms): 678 s on 16 vCPUs (AMD EPYC).", "rev-vdW-DF2 relaxation of a slab in our DFT code (64 atoms): 78 s on 16 vCPUs (Intel Xeon).", "rev-vdW-DF2 single point on a slab in our DFT code, with a search for lower electronic states, 3 runs (64 to 69 atoms): 35 to 827 s each on 16 vCPUs (AMD EPYC, Intel Xeon).", "r²SCAN+rVV10 single point on a slab in our DFT code, with a search for lower electronic states, 2 runs (64 to 69 atoms): 181 to 196 s each on 16 vCPUs (AMD EPYC, Intel Xeon).", "optB88-vdW single point on a slab in our DFT code, with a search for lower electronic states, 2 runs (64 to 69 atoms): 40 to 75 s each on 16 vCPUs (AMD EPYC).", "RPBE single point on a slab in our DFT code, with a search for lower electronic states, 2 runs (64 to 69 atoms): 36 to 47 s each on 16 vCPUs (AMD EPYC, Intel Xeon).", "searches for saddles and their ends with a learned potential, and not DFT (69 atoms): 15 s on one shared H100.", "rev-vdW-DF2 force constants of an adsorbate by finite differences in our DFT code (69 atoms): 808 s on 16 vCPUs (AMD EPYC)."]}